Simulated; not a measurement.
{"formula": "SrGeO3", "space_group": "P2_12_12_1", "property": "dielectric response", "method": {"name": "r²SCAN perturbation theory, at 0 K", "program": "dft", "known_error": "In our tests against measurements, in r²SCAN, electronic permittivities of main-group and closed-shell compounds were typically 4% too high (65 crystals), and static ones under 20 were 4% off (85, mostly measured at room temperature)."}, "notes": ["The indices and the reflectance, at normal incidence, hold well below the gap and above the vibrations, and the polarisability is by Clausius and Mossotti's relation. A single permittivity is a mean over directions, and the single index and the reflectance follow from the mean electronic permittivity. The principal indices are listed lowest first, and the birefringence is their spread.", "Tensors have x along a and y in the plane of a and b, and a Born tensor is that of the atom at its site's listed position, with a row for each direction of the field. An element's sites are numbered in the structure's order.", "The listed frequencies are harmonic, at Γ and transverse, with each degenerate set given once. Stability away from Γ wasn't calculated.", "The static permittivity is for a cell that keeps its shape, so it leaves out any part from a piezoelectric strain.", "The remaining notes are on the crystal's structure and ground state.", "The gap in r²SCAN is typically 20 to 30% too narrow, by our tests."], "caution": "The crystal's structure or ground state is in some doubt; see the notes after the results.", "structure": {"cell": {"a": 4.379, "b": 5.532, "c": 12.379}, "sites": [["Sr", "4a", 0.2186, 0.1742, 0.3635], ["Ge", "4a", 0.1769, 0.8152, 0.5806], ["O", "4a", 0.2292, 0.2841, 0.9453], ["O", "4a", 0.2308, 0.1236, 0.585], ["O", "4a", 0.2523, 0.3805, 0.1855]], "relaxed_in": "r²SCAN", "starting_structure": "a guess, made by putting other elements into another crystal's structure, and relaxing or resizing it with learned potentials"}, "values": {"static_permittivity": 10.1, "electronic_permittivity": 3.04, "ionic_permittivity": 7.05, "refractive_index": 1.74, "principal_refractive_indices": [1.737, 1.745, 1.75], "birefringence": 0.013, "reflectance_below_the_gap": 0.073, "electronic_polarisability_Å3_per_formula_unit": 7.24, "static_permittivity_tensor": [[11.1, 0, 0], [0, 9.43, 0], [0, 0, 9.7]], "electronic_permittivity_tensor": [[3.06, 0, 0], [0, 3.05, 0], [0, 0, 3.02]], "born_charges_e": [{"site": "Sr", "mean": 2.47, "tensor": [[2.51, 0.02, 0.01], [0.01, 2.45, -0.03], [-0.03, -0.21, 2.47]]}, {"site": "Ge", "mean": 3.09, "tensor": [[3.43, 0, -0.17], [0.13, 2.91, 0], [0.29, -0.1, 2.92]]}, {"site": "O1", "mean": -1.92, "tensor": [[-2.57, 0.22, -0.5], [0.2, -1.44, 0.26], [-0.33, 0.13, -1.76]]}, {"site": "O2", "mean": -1.82, "tensor": [[-1.8, -0.12, 0.02], [-0.13, -2.19, -0.03], [-0.06, -0.13, -1.48]]}, {"site": "O3", "mean": -1.81, "tensor": [[-1.57, 0.1, 0.07], [0.07, -1.72, -0.13], [0.14, -0.18, -2.15]]}], "infrared_active_frequencies_cm-1": [46, 90, 94, 98, 104, 114, 115, 127, 135, 146, 163, 164, 201, 210, 211, 215, 226, 234, 275, 279, 284, 293, 313, 341, 341, 347, 348, 392, 401, 410, 493, 594, 617, 685, 736, 764, 781, 787, 792, 796, 810, 813], "permittivity_that_each_adds": [0.34, 0.39, 0.06, 0.15, 0.19, 0.03, 0.77, 0.58, 0.18, 0.94, 0.48, 0.0, 0.01, 0.11, 0.03, 0.0, 0.01, 0.01, 0.13, 0.0, 0.84, 0.0, 0.38, 0.43, 0.1, 0.0, 0.01, 0.0, 0.17, 0.0, 0.15, 0.1, 0.01, 0.1, 0.1, 0.11, 0.03, 0.01, 0.01, 0.03, 0.04, 0.0], "other_optical_frequencies_cm-1": [50, 83, 110, 121, 163, 203, 227, 288, 303, 338, 351, 493, 685, 787, 794], "highest_polar_longitudinal_frequency_cm-1": 854}, "measured": ["Measured on SrGeO3 (perovskite, Pm-3m): static permittivity 100 (approximate, powdered compact, capacitance at 100 kHz, decompressed high-pressure phase, far-IR reflectivity and capacitance).", "Measured on SrGeO3 (perovskite, Pm-3m): static permittivity 100 (approximate, powder compact, capacitance at 100 kHz, decompressed high-pressure phase, far-IR reflectivity and capacitance)."], "ground_state": {"method": "r²SCAN", "program": "dft", "energy_above_hull_meV_per_atom": 38, "magnetic_order": "none"}, "notes_on_the_results": {"notes": ["Of the 7.05 that the ions add to the mean permittivity, 0.94 comes from the vibration at 146 cm⁻¹ (kinetic energy 45% Sr, 38% O and 17% Ge), 0.84 from that at 284 cm⁻¹ (75% O and 24% Ge) and 0.77 from that at 115 cm⁻¹ (61% Sr, 23% Ge and 16% O). The lowest vibration that adds 0.1 or more is at 46 cm⁻¹ (40% Ge, 36% Sr and 24% O), and adds 0.34. The polar vibrations' mean frequency, weighted by what each adds and taken over inverse squares, is 125 cm⁻¹.", "The lowest optical vibration's kinetic energy is 40% Ge, 36% Sr and 24% O, and the highest one's 78% O and 22% Ge.", "The remaining notes are on the crystal's structure and ground state.", "The crystal lies 38 meV per atom above another structure of this formula, a measured one (COD 1530475) in space group P-1."]}, "run_times": {"this_property": ["r²SCAN DFPT Γ-point phonons, permittivity and Born charges with their ground state (20 atoms, 32 k-points, further k-points of its own for the field's response): 39 s on 16 vCPUs (AMD EPYC)."]}}